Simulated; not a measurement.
{"property": "capture of carriers at a defect's level", "host": "α-quartz SiO₂", "formula": "SiO2", "space_group": "P3_221", "defect": "Ga on a site of Si next to Ga on a site of Si", "symbol": "Ga_Si–Ga_Si", "level": "(0/-1)", "series": ["Capture at the levels of Ga_Si–Ga_Si in α-quartz SiO₂", "Capture at the (0/-1) level of Ga_Si in α-quartz SiO₂, alone and with a neighbouring defect"], "method": "Every value is calculated by DFT, and not measured, in our plane-wave PAW DFT code. Each is under its method's name: the screened hybrid HSE06; DD-r²SCAN, which is r²SCAN with a share of 1/ε∞ = 0.417 of unscreened exact exchange; the middle-range hybrid HISS; or plain r²SCAN, whose gap is too narrow. The cell has 144 sites, on r²SCAN's lattice, with one mean-value k-point and smooth cutoffs centred on 510 eV (HSE06 and HISS) and 540 eV (DD-r²SCAN and r²SCAN). Each charge's start came from a search of many sites, shapes and spins in r²SCAN and HSE06, on an earlier build. HSE06 relaxed those starts. To find two states that a downhill path joins, one charge's structure is then given the other charge and relaxed. Each method relaxed both states at those spins, and followed each along the line through the minima, with closed shells kept unpolarised. Lower electronic states were searched for at both minima's structures, and not at the other points. The points take a looser SCF tolerance than the default, which moved a test's energy by under 0.2 meV. Where the carrier leaves its orbital on the defect, the difference of the two curves is extended as a straight line. Levels have Kumagai and Oba's correction (Phys. Rev. B 89, 195205), and count from that method's own band edges. The ions beyond the cell are added, as a second vibration that a point charge displaces, to the relaxation energies, Huang–Rhys factors, light, barriers and cross-sections. Cross-sections follow Alkauskas, Yan and Van de Walle (Phys. Rev. B 90, 075202), on each method's anharmonic curves. All take HSE06's electron–phonon coupling with the bands within 26 meV of the edge, uncorrected for the cell's charge, and a point charge's Sommerfeld factor at HSE06's harmonic mean mass. That analysis is by our own code. There is no spin–orbit coupling, dispersion term, vibrational entropy or narrowing of the gap by vibrations.", "lab_check": {"result": "This kind missed most of the marks that were set before it was compared with measurements. Only its levels passed. The figures are HSE06's, mostly for Si, Ge and GaN, and no gate oxide or silicon nitride was checked.", "levels": "Passed in HSE06 and DD-r²SCAN, and missed in the other two. 55 of 57 were found, and missed by 0.13 eV on average (10% of the gap), and by up to 0.67. DD-r²SCAN's missed by 0.13, HISS's by 0.18 and r²SCAN's by 0.28. Differences within a host missed by 0.14 eV, which is 90% of their mean size, though those over 0.2 eV had the right sign in 93% of pairs. The only three in oxides (Ga₂O₃ and ZnO) were all about 0.4 eV too shallow (34 to 71% of their depth). HSE06's gaps of GaN and AlN are 8% too narrow, and the other hybrids' 5 to 16% too wide. Oxides' gaps may be further off.", "relaxation_energies": "Missed. 20 were too large by 0.17 eV on average (53% of the measured mean), as an offset and not a factor, and the other hybrids' were larger still. In GaN about 0.07 eV of that comes from how the measured ones are defined. Changes within a host were good to 28%, and those over 0.1 eV had the right sign in 96% of pairs. Ten phonon energies were 37% too low, largely as they leave out the ions beyond the cell.", "light": "Missed. All 16 energies were too low, by 0.45 eV on average (17%; DD-r²SCAN's missed by 12% and HISS's by 11%) and by up to 1.3 in ZnO, though changes over 0.2 eV within a host all had the right sign. Ten widths in GaN were within 11% on average, but their order was unreliable.", "cross_sections": "Missed badly. 30 of 44 got a value. The 16 that release under three times their relaxation energy were off by a median factor of 10, and by up to 10⁵. The other 14 were off by a median factor of about 6,000, and by up to 10¹⁰ or more, nearly all too low, as were all 7 at attractive centres.", "barriers": "Missed. The cross-sections' own had a value for only 11, which missed by 0.02 eV on average, or as much as their size. Of the 16 classical barriers on the curves, 8 were under 0.1 eV, and the rest were 0.12 to 2.3 eV. So a high barrier or a small cross-section here doesn't show that the real capture is slow."}, "known_error": "A random sample, of 69 levels of 25 defects, was repeated in HSE06 in a cell about twice as large, at one k-point. In gaps over 2 eV the levels moved by 0.3% of the gap on average, the relaxation energies by 1.5% of their mean and the barriers by 5% of theirs. In narrower gaps those were 1.3%, 7% and 27%, the last mostly in a few cases. Cross-sections typically moved under twofold, but at worst by over 10⁵ (in Ge). By the later, fuller set of those repeats, about one in nine distances between the minima, and one in seven Huang–Rhys factors, moved by 10% or more. Searching 26 crossings in all coordinates changed their barriers by about 20% of their mean, and lowered 5 by over 0.1 eV. In a small cell, VASP's HSE06 repeated 172 sums of the two relaxation energies to 0.3% of their mean in the wider gaps, and to 0.5% in the narrower. In one more it ended in another electronic state, and was 55% higher. A barrier that rests on an extended curve is rough. Searching 61 defects again, with three times the random moves, found a lower state at 7 of their 183 stable charges (4%).", "definitions": "Q is the mass-weighted distance along the straight line from the higher charge's minimum (x = 0) to the lower's (x = 1). A charge's relaxation energy is its energy at the other's structure above its own minimum. Its phonon energy is from the cell's curvature along Q about that minimum, and its Huang–Rhys factor counts the phonons in its relaxation. A barrier on the curves is the least classical energy at which the two states meet, with the carrier at its band's edge. Tunnelling or a crossing off the line can make a real activation energy far lower, and a repulsive centre's field adds to it. Marcus's is (released − λ)²/4λ, for the mean relaxation energy λ, where the two are within twofold. A capture is inverted if it releases more than the final charge's relaxation energy. Light's energies are vertical ones, between the level and that band's edge. They're given where they lie in the gap and both charges keep the carrier on the defect, and don't show that it glows. A width is at half height, for a Gaussian. It takes one vibration along the line for all those in the cell, and so is narrower than they would give wherever soft and stiff ones both take part. A cross-section is for direct capture by many phonons alone, into one final structure, and is the coefficient over √(3kT/m), with the density-of-states mass. It leaves out capture through excited or hydrogen-like states, other vibrations, Auger capture and light, so a real one can be far larger. The carrier is taken to be in its band, though many oxides trap holes by themselves. A host's atom between the sites, with an empty site beside it, has sometimes just swung aside by about 1 Å, with its bonds whole. A small v is a vacancy.", "notes_with_values_in_HSE06_unless_they_name_another_method": ["Some of these results are doubtful; see the notes after them."], "band_gap_eV": {"HSE06": 7.82, "DD-r²SCAN": 10.58, "HISS": 8.97, "r²SCAN": 6.61}, "level_above_valence_band_eV": {"HSE06": 1.44, "DD-r²SCAN": 2.64, "HISS": 1.91, "r²SCAN": 0.44}, "distance_between_the_minima_u½Å": {"HSE06": 9.18, "DD-r²SCAN": 9.29, "HISS": 9.42, "r²SCAN": 8.91}, "longest_move_of_an_atom_Å": {"HSE06": 0.87, "DD-r²SCAN": 0.88, "HISS": 0.88, "r²SCAN": 0.83}, "part_of_each_relaxation_energy_from_ions_beyond_the_cell_eV": 0.33, "states": [{"charge": 0, "net_spin_μB": 0, "structure_in_HSE06": "One Ga lies 0.32 Å from a 4-fold site of Si, with 4 O at 1.75 to 2.09 Å. One Ga lies 0.60 Å from a 4-fold site of Si, with 4 O at 1.72 to 2.02 Å. Those two atoms are 3.34 Å apart. Of the host's other atoms, these have drawn together: O–O from 2.65 to 1.49 Å.", "relaxation_energy_eV": {"HSE06": 2.26, "DD-r²SCAN": 3.46, "HISS": 3.14, "r²SCAN": 0.95}, "phonon_energy_meV": {"HSE06": 53, "DD-r²SCAN": 55, "HISS": 56, "r²SCAN": 47}, "Huang_Rhys_factor": {"HSE06": 39.0, "DD-r²SCAN": 60.0, "HISS": 53.0, "r²SCAN": 16.0}}, {"charge": -1, "net_spin_μB": 1, "structure_in_HSE06": "One Ga lies on a 4-fold site of Si, with 4 O at 1.77 to 1.92 Å. One Ga lies on a 4-fold site of Si, with 4 O at 1.78 to 1.90 Å. Those two atoms are 3.41 Å apart.", "relaxation_energy_eV": {"HSE06": 5.47, "DD-r²SCAN": 6.25, "HISS": 6.16, "r²SCAN": 4.97}, "phonon_energy_meV": {"HSE06": 21, "DD-r²SCAN": 22, "HISS": 22, "r²SCAN": 20}, "Huang_Rhys_factor": {"HSE06": 240.0, "DD-r²SCAN": 270.0, "HISS": 270.0, "r²SCAN": 230.0}}], "electron_capture": {"reaction": "Ga_Si–Ga_Si(0) + e⁻ → Ga_Si–Ga_Si(-1)", "centre": "neutral", "energy_released_eV": {"HSE06": 6.38, "DD-r²SCAN": 7.94, "HISS": 7.06, "r²SCAN": 6.17}, "barrier_rests_on_an_extended_curve_in": "HSE06, DD-r²SCAN, HISS and r²SCAN", "barrier_on_the_curves_eV": {"HSE06": 0.06, "DD-r²SCAN": "0.2 to 0.3, by where the extension begins", "HISS": 0.06, "r²SCAN": "0.1 to 0.2, by where the extension begins"}, "Marcus's_barrier_eV": {"DD-r²SCAN": 0.49, "HISS": 0.31}, "emitted_light_eV": {"HSE06": 0.92, "DD-r²SCAN": 1.69, "HISS": 0.91, "r²SCAN": 1.19}, "its_width_at_0_K_eV": {"DD-r²SCAN": 1.14}, "doubts_on_the_cross_section": "In HSE06 and HISS the curves cross close to the minimum at which the coupling was taken, where a coupling that is linear in the move vanishes, so the cross-section may be off tenfold or more, mostly by being too small.", "direct_multiphonon_cross_section_at_300_K_cm²": {"HSE06": 6.9e-16, "HISS": 6.6e-16}, "its_range_among_the_hybrids_in_decades": 0.0, "in_HSE06": {"coupling_eV_per_u½Å": 0.17, "coupling_taken_at": "Ga_Si–Ga_Si(0)", "Sommerfeld_factor_at_300_K": 1.0, "coefficient_at_300_K_cm³_per_s": 1.1e-08, "cross_section_cm²": {"150 K": 7.1e-16, "450 K": 7.5e-16}, "its_activation_energy_near_300_K_eV": 0.0}}, "hole_capture": {"reaction": "Ga_Si–Ga_Si(-1) + h⁺ → Ga_Si–Ga_Si(0)", "centre": "attractive", "energy_released_eV": {"HSE06": 1.44, "DD-r²SCAN": 2.64, "HISS": 1.91, "r²SCAN": 0.44}, "Marcus's_barrier_eV": {"DD-r²SCAN": 0.25, "HISS": 0.4}, "absorbed_light_that_frees_the_carrier_eV": {"HSE06": 6.91, "DD-r²SCAN": 8.9, "HISS": 8.07, "r²SCAN": 5.41}, "doubts_on_the_cross_section": "An attractive centre often captures much faster through its hydrogen-like states.", "direct_multiphonon_cross_section_at_300_K_cm²": {"HSE06": 6.3e-20, "DD-r²SCAN": 1.4e-18, "HISS": 1.1e-24, "r²SCAN": 3.9e-15}, "its_range_among_the_hybrids_in_decades": 6.1, "in_HSE06": {"coupling_eV_per_u½Å": 0.0065, "coupling_taken_at": "Ga_Si–Ga_Si(0)", "Sommerfeld_factor_at_300_K": 63.0, "coefficient_at_300_K_cm³_per_s": 3.6e-13, "cross_section_cm²": {"150 K": "under 1e-24", "450 K": 1.1e-17}, "its_activation_energy_near_300_K_eV": 0.41}}, "agreement_between_methods": {"the_level_lies": {"in the gap's lower half": "HSE06, DD-r²SCAN, HISS and r²SCAN"}, "the_lower_barrier_on_the_curves_is": {"the electron's": "HSE06 and HISS"}, "the_electron's_capture_is": {"inverted": "HSE06, DD-r²SCAN, HISS and r²SCAN"}, "the_hole's_capture_is": {"not inverted": "HSE06, DD-r²SCAN, HISS and r²SCAN"}, "range_of_λ_among_the_hybrids_as_percent_of_its_mean": 22}, "atoms_in_HSE06": {"orbital_that_takes_the_carrier": "By Löwdin's projections at x = 0.5 and one k-point, which can make like atoms differ, it has 46% on O6 (mostly p), 30% on O7 (mostly p) and 6% on O5 (mostly p), and 2% on the half of the atoms that is furthest from the defect.", "bonds_and_near_distances_that_change_most_Å_from_0_to_-1": ["O7–O6 1.490 → 2.915", "O7–Ga2 2.021 → 1.780", "O6–Ga1 2.090 → 1.918", "Si1–O7 1.695 → 1.579", "O1–Ga2 1.715 → 1.780", "O2–Ga2 1.729 → 1.782"], "columns": "atom | place at x = 0, in Å from the defect's middle | move to x = 1, in Å | moments at x = 0 and 1, in μB | Bader charges likewise", "nearest_atoms": ["Ga1 | -0.26 1.48 0.74 | -0.15 -0.02 0.14 | 0.00 0.02 | 2.04 2.04", "Ga2 | 0.26 -1.48 -0.74 | 0.27 0.30 -0.33 | 0.00 0.02 | 2.03 2.04", "O1 | -0.71 -2.40 -1.81 | 0.14 -0.06 0.20 | 0.00 0.00 | -1.48 -1.53", "O2 | 1.42 -1.75 0.51 | 0.10 0.12 -0.17 | 0.00 0.00 | -1.47 -1.53", "O3 | 1.39 1.54 1.32 | -0.10 -0.01 0.03 | 0.00 0.00 | -1.51 -1.53", "O4 | -0.94 2.94 0.06 | -0.07 0.01 0.07 | 0.00 0.01 | -1.51 -1.53", "O5 | -1.40 0.53 1.77 | -0.04 0.13 0.35 | 0.00 0.02 | -1.52 -1.52", "O6 | 0.02 0.37 -1.01 | -0.68 -0.16 0.46 | 0.00 0.89 | -0.66 -0.71", "O7 | 1.29 -0.01 -1.68 | 0.20 -0.45 -0.71 | 0.00 0.02 | -0.88 -1.52", "Si1 | 1.90 1.18 -2.72 | 0.12 -0.23 -0.17 | 0.00 0.00 | 3.34 3.34"]}, "curves_in_HSE06": {"columns": "x | Q in u½Å | the cell's energy in eV above its own minimum, of Ga_Si–Ga_Si(0) | of Ga_Si–Ga_Si(-1). Brackets mark a point that the curve leaves out, as one charge's electrons are changing their state there or before it, and a dash one that wasn't obtained.", "points": ["-0.25 | -2.29 | 2.655 | –", "-0.20 | -1.80 | 1.444 | –", "-0.14 | -1.27 | 0.627 | –", "-0.10 | -0.88 | 0.270 | (6.237)", "0.00 | 0.00 | 0.000 | 5.133", "0.12 | 1.15 | 0.280 | 3.159", "0.25 | 2.29 | 0.838 | 1.938", "0.38 | 3.44 | 1.383 | 1.235", "0.50 | 4.59 | 1.764 | 0.799", "0.62 | 5.74 | 1.923 | 0.487", "0.75 | 6.88 | 1.924 | 0.242", "0.88 | 8.03 | 1.896 | 0.067", "1.00 | 9.18 | 1.924 | 0.000", "1.18 | 10.87 | 2.171 | 0.175", "1.34 | 12.28 | 2.619 | 0.609", "1.51 | 13.85 | (3.391) | 1.398", "1.69 | 15.52 | – | 2.596"]}, "host_crystal": {"primitive_cell_Å": ["4.9192 0.0000 0.0000", "-2.4596 4.2602 0.0000", "0.0000 0.0000 5.4160"], "supercell_matrix": [[-2, 1, 0], [-2, -3, 0], [2, 1, 2]], "nearest_image_Å": 13, "means_over_directions_in_r²SCAN": {"optical_permittivity": 2.4, "static_permittivity": 4.5, "mean_longitudinal_optical_phonon_meV": 124}, "masses_of_one_band_and_valley_in_HSE06": {"electron": {"density_of_states": 0.49, "harmonic_mean": 0.49}, "hole": {"density_of_states": 4.2, "harmonic_mean": 3.0}}}, "notes_on_the_results": {"notes_with_values_in_HSE06_unless_they_name_another_method": ["In r²SCAN the search's lowest Ga_Si–Ga_Si(0) had a net spin of 2 μB, but that method's values here are at HSE06's spin.", "At the other charge's structure Ga_Si–Ga_Si(0) has a lower electronic state than the one whose values are given: by 1.09 eV in HSE06 (net spin 2 μB), 2.04 eV in DD-r²SCAN (net spin 2 μB), 1.53 eV in HISS (net spin 2 μB) and 0.65 eV in r²SCAN (net spin 2 μB).", "In HSE06, DD-r²SCAN and HISS an atom moves by over 0.6 Å, so one straight vibration describes the change only roughly.", "In r²SCAN a curve has a hump between the minima, so the straight line is a poor path, and its barriers, phonon energies and cross-sections may be far off.", "A level that involves a strongly relaxed state can depend on the cell. "]}, "run_times": ["HSE06 relaxation and search for lower electronic states in our DFT code, 3 runs (144 atoms): 18 to 28 s each on one H100.", "HSE06 in our DFT code: both charges' relaxations, the points of both curves, and the searches for lower electronic states (144 atoms): 182 s on one H100.", "HSE06 relaxation of the perfect supercell, and band edges in the primitive cell, in our DFT code (144 atoms): 15 s on one H200.", "HSE06 electron–phonon couplings with the band edges in our DFT code (144 atoms): 56 s on one H100.", "DD-r²SCAN in our DFT code: both charges' relaxations, the points of both curves, and the searches for lower electronic states (144 atoms): 321 s on one H100.", "DD-r²SCAN relaxation of the perfect supercell, and band edges in the primitive cell, in our DFT code (144 atoms): 14 s on one H200.", "HISS in our DFT code: both charges' relaxations, the points of both curves, and the searches for lower electronic states (144 atoms): 271 s on one H100.", "HISS relaxation of the perfect supercell, and band edges in the primitive cell, in our DFT code (144 atoms): 24 s on one H200.", "r²SCAN in our DFT code: both charges' relaxations, the points of both curves, and the searches for lower electronic states (144 atoms): 727 s on 32 vCPUs (AMD EPYC 9755).", "r²SCAN relaxation of the perfect supercell, and band edges in the primitive cell, in our DFT code (144 atoms): 10 s on 32 vCPUs (AMD EPYC)."]}